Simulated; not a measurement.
{"material": "amorphous SiO₂/largely crystalline HfO₂ with an oxide layer of 50% Dy and 50% Gd", "family": "dipole layers between amorphous silica and largely crystalline hafnia", "design": {"dopant": "Dy", "codopant": "Gd", "share": 50}, "added_cations_1e14_per_cm2": {"Dy": 3.63, "Gd": 3.63}, "method": "Learned potentials made this structure. NEP89 quenched the two films, and PET-MAD relaxed them, and then, with every mass set to 25 u, melted the middle of the stack at 5000 K, held it at 3200 K for 4.5 ps, cooled it to 1400 K in 9 ps and then to 100 K, and relaxed it. r²SCAN in VASP at 420 eV (PAW, Γ point, dipole correction) then relaxed it for up to 12 steps, towards 0.12 eV/Å. Atoms tagged 0 stayed where the potentials put them, and those tagged 2 moved as one body. A threshold shift is the vacuum step of a blank, which is the same stack with a layer of HfO₂, less this stack's. The learned potential is poor for open 4f shells, so it melted Y in place of Dy, and only the DFT relaxation tells the two apart. There Dy is trivalent, with its 4f electrons held in the core, so their levels are left out of the gap. The learned potential is poor for open 4f shells, so it melted Y in place of Gd, and only the DFT relaxation tells the two apart. There Gd is trivalent, with its 4f electrons held in the core, so their levels are left out of the gap. Our DFT code has no PAW file of Eu, Gd or Yb with 4f in the core, so VASP calculated these cells. The undoped ones are our DFT code's.", "check_against_measurements": "This method missed its check: for six elements, differences between mean shifts were 0.32 V off, where 0.25 was allowed and predicting no change gives 0.44. That supports a large change's direction, and not its size. The other quantities are unchecked. Measured with Dy alone, in other stacks: about −0.25 V from a 1 nm cap, of which an unknown share reached the interface (Van Elshocht et al., Journal of Vacuum Science and Technology B 27, 209, 2009). Measured with Gd alone, in other stacks: about −0.35 V from a cap of unknown dose, though +0.11 V without the gate's silicon overlayer (Caraveo-Frescas et al., Applied Physics Letters, 2012).", "limits": "There is no silicon channel, gate metal or fixed charge, and the layer was put at the interface by hand. The potentials have no explicit long-range electrostatics. PET-MAD's energies favour large dipoles more than r²SCAN's do, so it probably exaggerates differences between layers. The slab's free faces can set its gap. The melt's height is fixed by an assumed volume for each oxide, which the added thickness mostly repeats.", "note": "This is one small glass. Its step scatters from glass to glass by 0.6 to 1.2 V, depending on the layer, so only the mean of many is a prediction. A state's shares are of its weight inside VASP's PAW spheres, and another division would give other shares.", "caution": "Some of these results are doubtful; see the notes after them.", "zero_of_the_shifts": "The blank only adds HfO₂ to HfO₂, which should shift nothing, yet its vacuum step lies 0.26 ± 0.05 V from that of the stack with no layer, for an unknown cause. So the zero of these shifts is unsure by about that much, and those from the blank were mostly more negative than the measured ones.", "threshold_shift_of_all_cells_V": {"mean": -0.397, "standard_error": 0.07, "cells": 128, "mean_from_the_stack_with_no_layer": -0.133}, "r2SCAN": {"vacuum_step_hafnia_less_silica_eV": -0.642, "slab_gap_eV": 4.215, "highest_filled_state_shares": {"Si": 0.0, "O": 0.92, "Hf": 0.07, "Dy": 0.01, "Gd": 0.0}, "lowest_empty_state_shares": {"Si": 0.0, "O": 0.14, "Hf": 0.81, "Dy": 0.02, "Gd": 0.03}, "threshold_shift_V": -1.19, "largest_force_left_eV_per_angstrom": 0.118, "dopants": {"Dy": {"effective_coordination_number": 5.12, "oxygen_bond_angstrom": 2.248, "share_of_its_oxygens_on_Si": 0.5, "share_of_its_oxygens_on_Hf": 0.5}, "Gd": {"effective_coordination_number": 5.36, "oxygen_bond_angstrom": 2.314, "share_of_its_oxygens_on_Si": 0.6, "share_of_its_oxygens_on_Hf": 0.45}}, "Si_O_Si_bridges": 40, "oxygens_on_one_Si": 16, "O_O_bonds": 0}, "structure_from_the_learned_potentials": {"cell_angstrom": [10.5, 10.5, 29.0], "elements": "Si O O O O Si O Si O O O O O O O O Si O O O O Si Si O Si Si Si Si O O O O O O O O O Si O O O Si Si O O O Si O Si Si Si Si O O Si O O O O O O O Si Si O O Si Si O Si O O Hf O O O Hf O O Hf O Hf Hf Hf O O O Hf Hf Hf O O O O O O O O O O O Hf O Hf Hf O O O Hf Hf O Hf O Hf O O O O O Hf Hf O O O O O Hf O O O O Hf Hf O Hf O O O O O O O Hf Hf O O O Dy O O O Dy Gd O Gd Dy O O Gd Gd O O O Dy", "tags": "11111001100110100000000001110111011111111100100110011011011010110000000121211111112121121212121212212222112111111121222221222111221221112222122211111111111111111111", "positions_angstrom": [[1.755, 9.583, 11.238], [6.188, 4.105, 11.201], [9.332, 0.976, 13.833], [2.145, 8.036, 10.893], [4.642, 0.379, 10.374], [8.188, 0.898, 6.697], [1.486, 5.811, 5.049], [6.038, 0.677, 11.26], [10.156, 7.379, 10.566], [5.612, 6.841, 7.045], [10.018, 4.666, 8.308], [8.149, 3.35, 9.539], [8.38, 9.425, 15.719], [2.063, 1.444, 7.668], [8.648, 9.34, 10.274], [3.98, 1.221, 5.72], [5.26, 0.381, 6.291], [0.76, 6.857, 7.364], [5.217, 0.581, 7.891], [10.128, 4.132, 5.801], [8.543, 2.496, 7.024], [6.962, 6.324, 7.844], [1.515, 7.2, 5.958], [6.756, 0.891, 5.885], [4.861, 9.972, 8.999], [1.112, 6.752, 10.907], [8.806, 1.962, 10.082], [6.223, 3.412, 12.636], [9.312, 0.175, 5.723], [1.934, 1.863, 13.703], [8.755, 8.131, 12.749], [1.282, 8.496, 14.916], [3.102, 7.544, 6.171], [2.561, 10.083, 12.526], [7.375, 1.161, 10.478], [5.482, 1.974, 12.279], [6.226, 9.271, 9.546], [8.682, 9.374, 17.29], [1.732, 10.49, 9.876], [10.084, 1.431, 9.152], [6.654, 5.551, 9.217], [5.501, 5.889, 14.335], [1.259, 4.335, 5.762], [4.125, 8.691, 8.306], [1.497, 5.735, 9.698], [7.865, 5.227, 6.978], [2.407, 1.551, 6.038], [0.216, 9.598, 11.878], [9.49, 8.594, 11.402], [0.943, 5.465, 8.185], [9.067, 4.085, 7.057], [7.72, 9.152, 8.976], [8.453, 5.316, 11.297], [0.387, 9.993, 7.588], [9.177, 2.349, 13.061], [3.644, 8.769, 17.624], [1.448, 0.438, 5.342], [7.723, 3.124, 13.209], [4.132, 1.767, 15.479], [7.754, 7.709, 8.276], [9.528, 2.163, 11.495], [8.077, 10.421, 8.043], [7.437, 4.628, 10.297], [1.128, 3.049, 14.427], [0.643, 8.482, 5.405], [5.111, 9.277, 5.966], [0.287, 9.986, 5.964], [4.492, 8.036, 6.849], [2.027, 2.975, 5.304], [0.948, 0.635, 8.589], [1.867, 4.512, 7.265], [5.432, 4.294, 13.741], [8.484, 9.644, 22.413], [5.624, 9.432, 19.847], [4.604, 9.637, 23.899], [5.835, 2.528, 19.865], [9.809, 0.804, 19.823], [4.254, 6.708, 13.774], [1.588, 6.536, 16.506], [4.249, 0.093, 16.675], [3.311, 6.019, 20.321], [7.056, 8.132, 19.848], [0.65, 0.882, 23.51], [3.814, 8.018, 19.594], [7.369, 0.895, 22.13], [9.301, 3.668, 17.597], [8.599, 6.389, 20.325], [5.901, 0.89, 23.524], [0.352, 4.897, 16.626], [3.242, 6.128, 22.419], [3.247, 9.777, 20.348], [1.795, 9.63, 23.937], [0.554, 2.753, 19.427], [4.604, 6.132, 23.901], [6.955, 6.59, 14.053], [1.796, 6.127, 23.938], [9.687, 6.044, 18.001], [7.049, 6.144, 23.951], [1.799, 2.629, 23.937], [4.235, 4.41, 18.53], [4.654, 4.388, 21.936], [0.652, 7.881, 23.514], [4.65, 0.885, 21.938], [0.651, 4.38, 23.513], [1.614, 8.555, 17.02], [5.062, 9.784, 15.004], [4.607, 2.64, 23.892], [5.405, 5.68, 15.941], [5.536, 4.614, 19.936], [1.442, 1.759, 17.652], [1.973, 0.055, 16.306], [4.565, 0.943, 19.751], [10.277, 3.479, 13.545], [9.418, 4.342, 19.522], [9.897, 0.894, 21.926], [3.246, 2.656, 20.382], [9.901, 7.889, 21.93], [4.654, 7.88, 21.941], [9.854, 9.644, 23.884], [5.901, 4.39, 23.526], [8.487, 6.144, 22.419], [0.664, 5.475, 19.865], [7.372, 7.892, 22.133], [7.05, 2.641, 23.946], [7.047, 9.641, 23.943], [8.761, 9.504, 20.306], [2.33, 4.271, 19.581], [8.691, 0.382, 18.026], [2.123, 0.88, 22.122], [9.855, 6.138, 23.892], [8.617, 2.482, 20.186], [8.485, 2.644, 22.415], [3.24, 9.631, 22.42], [1.72, 7.855, 19.052], [10.334, 7.318, 19.466], [1.956, 3.868, 17.608], [9.899, 4.392, 21.93], [2.128, 7.879, 22.129], [7.372, 4.397, 22.135], [2.124, 4.38, 22.124], [10.146, 8.667, 17.667], [9.857, 2.64, 23.886], [5.903, 7.887, 23.528], [3.24, 2.632, 22.415], [0.834, 0.247, 18.794], [5.679, 0.648, 17.927], [9.389, 5.412, 15.34], [7.004, 8.931, 14.12], [5.671, 6.732, 19.571], [7.312, 4.56, 18.981], [0.583, 2.507, 15.877], [7.284, 2.203, 18.178], [0.743, 10.455, 14.173], [6.158, 10.108, 12.446], [9.117, 5.884, 13.191], [4.108, 0.72, 13.58], [1.83, 4.463, 14.83], [3.341, 1.432, 18.12], [2.187, 6.631, 14.262], [7.618, 5.268, 16.806], [0.949, 6.194, 12.43], [7.662, 8.285, 17.979], [6.518, 3.396, 16.607], [4.394, 3.736, 16.444]]}, "structure_after_r2SCAN": {"cell_angstrom": [10.5, 10.5, 29.0], "elements": "Si O O O O Si O Si O O O O O O O O Si O O O O Si Si O Si Si Si Si O O O O O O O O O Si O O O Si Si O O O Si O Si Si Si Si O O Si O O O O O O O Si Si O O Si Si O Si O O Hf O O O Hf O O Hf O Hf Hf Hf O O O Hf Hf Hf O O O O O O O O O O O Hf O Hf Hf O O O Hf Hf O Hf O Hf O O O O O Hf Hf O O O O O Hf O O O O Hf Hf O Hf O O O O O O O Hf Hf O O O Dy O O O Dy Gd O Gd Dy O O Gd Gd O O O Dy", "tags": "11111001100110100000000001110111011111111100100110011011011010110000000121211111112121121212121212212222112111111121222221222111221221112222122211111111111111111111", "positions_angstrom": [[1.778, 9.501, 11.195], [6.21, 4.038, 11.198], [9.3, 0.81, 13.71], [2.173, 7.969, 10.797], [4.656, 0.361, 10.384], [8.188, 0.898, 6.697], [1.486, 5.811, 5.049], [6.104, 0.6, 11.226], [10.194, 7.309, 10.492], [5.612, 6.841, 7.045], [10.018, 4.666, 8.308], [8.134, 3.33, 9.482], [8.517, 9.144, 15.602], [2.063, 1.444, 7.668], [8.677, 9.302, 10.252], [3.98, 1.221, 5.72], [5.26, 0.381, 6.291], [0.76, 6.857, 7.364], [5.217, 0.581, 7.891], [10.128, 4.132, 5.801], [8.543, 2.496, 7.024], [6.962, 6.324, 7.844], [1.515, 7.2, 5.958], [6.756, 0.891, 5.885], [4.861, 9.972, 8.999], [1.149, 6.69, 10.862], [8.812, 1.955, 10.037], [6.29, 3.32, 12.624], [9.312, 0.175, 5.723], [2.091, 1.71, 13.49], [8.778, 8.004, 12.669], [1.241, 8.266, 14.894], [3.102, 7.544, 6.171], [2.603, 9.9, 12.497], [7.402, 1.13, 10.419], [5.591, 1.868, 12.289], [6.236, 9.277, 9.535], [8.758, 9.006, 17.181], [1.737, 10.456, 9.858], [10.095, 1.442, 9.105], [6.64, 5.537, 9.207], [5.577, 5.758, 14.334], [1.259, 4.335, 5.762], [4.125, 8.691, 8.306], [1.548, 5.669, 9.67], [7.865, 5.227, 6.978], [2.407, 1.551, 6.038], [0.246, 9.495, 11.836], [9.52, 8.508, 11.346], [0.943, 5.465, 8.185], [9.067, 4.085, 7.057], [7.731, 9.15, 8.971], [8.468, 5.277, 11.24], [0.387, 9.993, 7.588], [9.221, 2.232, 13.02], [3.73, 8.454, 17.493], [1.448, 0.438, 5.342], [7.81, 3.097, 13.182], [4.194, 1.511, 15.413], [7.754, 7.709, 8.276], [9.542, 2.149, 11.439], [8.077, 10.421, 8.043], [7.428, 4.594, 10.27], [1.268, 2.814, 14.311], [0.643, 8.482, 5.405], [5.111, 9.277, 5.966], [0.287, 9.986, 5.964], [4.492, 8.036, 6.849], [2.027, 2.975, 5.304], [0.948, 0.635, 8.589], [1.867, 4.512, 7.265], [5.474, 4.16, 13.745], [8.611, 9.237, 22.233], [5.749, 9.037, 19.685], [4.73, 9.23, 23.719], [5.96, 2.141, 19.712], [9.93, 0.428, 19.644], [4.362, 6.591, 13.733], [1.677, 6.303, 16.46], [4.33, -0.212, 16.545], [3.433, 5.628, 20.151], [7.15, 7.728, 19.691], [0.776, 0.475, 23.33], [3.924, 7.638, 19.411], [7.496, 0.488, 21.95], [9.5, 3.333, 17.472], [8.712, 5.988, 20.182], [6.027, 0.483, 23.343], [0.447, 4.683, 16.573], [3.368, 5.721, 22.239], [3.382, 9.38, 20.185], [1.921, 9.223, 23.757], [0.697, 2.336, 19.3], [4.73, 5.724, 23.72], [7.046, 6.427, 14.057], [1.922, 5.72, 23.758], [9.769, 5.723, 17.925], [7.175, 5.736, 23.771], [1.925, 2.221, 23.756], [4.348, 3.998, 18.395], [4.78, 3.98, 21.755], [0.778, 7.473, 23.334], [4.776, 0.478, 21.758], [0.777, 3.973, 23.333], [1.667, 8.323, 16.973], [5.135, 9.564, 14.855], [4.733, 2.232, 23.712], [5.468, 5.514, 15.931], [5.655, 4.196, 19.792], [1.575, 1.434, 17.502], [2.144, -0.252, 16.174], [4.698, 0.551, 19.593], [10.38, 3.287, 13.521], [9.54, 3.965, 19.393], [10.023, 0.487, 21.746], [3.384, 2.282, 20.227], [10.027, 7.482, 21.75], [4.78, 7.472, 21.761], [9.98, 9.236, 23.704], [6.027, 3.983, 23.345], [8.613, 5.736, 22.239], [0.783, 5.094, 19.712], [7.498, 7.484, 21.953], [7.176, 2.234, 23.765], [7.173, 9.234, 23.762], [8.904, 9.07, 20.13], [2.444, 3.888, 19.447], [8.761, 0.01, 17.916], [2.249, 0.473, 21.942], [9.982, 5.731, 23.712], [8.749, 2.088, 20.027], [8.611, 2.237, 22.234], [3.366, 9.224, 22.24], [1.815, 7.519, 18.958], [10.45, 6.973, 19.396], [2.028, 3.53, 17.469], [10.025, 3.985, 21.749], [2.254, 7.471, 21.949], [7.498, 3.99, 21.954], [2.25, 3.972, 21.944], [10.198, 8.283, 17.594], [9.984, 2.233, 23.706], [6.029, 7.48, 23.348], [3.366, 2.224, 22.235], [0.916, -0.141, 18.536], [5.789, 0.302, 17.776], [9.492, 5.178, 15.299], [7.074, 8.772, 14.026], [5.796, 6.323, 19.374], [7.444, 4.155, 18.866], [0.767, 2.018, 15.662], [7.383, 1.876, 18.003], [0.773, 10.309, 14.187], [6.249, 9.985, 12.358], [9.194, 5.761, 13.163], [4.166, 0.552, 13.478], [1.931, 4.221, 14.789], [3.429, 1.034, 18.039], [2.27, 6.451, 14.217], [7.693, 5.068, 16.748], [0.991, 6.108, 12.372], [7.706, 7.897, 17.796], [6.596, 3.147, 16.488], [4.487, 3.506, 16.283]]}, "notes_on_the_results": {"known_limit": "Where our DFT code holds a lanthanide's 4f shell in the core, it uses pslibrary's PAW files with an added f projector. That projector was set by agreement with VASP, so a repeat in VASP isn't wholly independent. "}, "run_times": ["melt and quench of 2 cells with the learned potential PET-MAD, 64 runs (164 atoms): 2,118 to 5,476 s each on 4 vCPUs (AMD EPYC, Intel Xeon).", "r²SCAN relaxation in VASP, 128 runs (164 atoms): 1,031 to 5,583 s each on 16 vCPUs (AMD EPYC, Intel Xeon).", "HSE06 single point in VASP, 4 runs (164 atoms): 1,487 to 2,239 s each on 16 vCPUs (AMD EPYC)."]}